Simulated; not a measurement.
{"formula": "Cs2UCl2F4", "space_group": "C2/m", "property": "effective masses", "method": {"name": "r²SCAN+U without spin–orbit coupling or phonons, as the bare bands' conductivity masses, averaged over each edge's carriers at 300 K", "program": "The DFT code and BoltzTraP2 26.3.1"}, "notes": ["A carrier's mass is the harmonic mean over directions.", "The distance to the next band is the least at one k-point, among the states within 0.1 eV of the edge.", "A density-of-states mass is that of one band with both spins which would hold as many carriers.", "The moments are held in their order, which a real crystal may have lost at 300 K. Another order, even of nearly the same energy, can halve or double a heavy mass.", "Values are capped at 50 mₑ. A heavier mass is only rough, and the interpolation's noise can make it far too light.", "These masses can depend strongly on the U, and with the same U two codes differed by a quarter in one of our tests. Real carriers in such a crystal may hop as small polarons, which are left out.", "In reality an actinide's 5f bands are much changed by spin–orbit coupling and by correlation, which are left out, so the figures for any edge that is made of them are only a rough guide.", "Coordinates of k are in the reciprocal axes of the conventional cell.", "The remaining notes are on the crystal's structure and ground state.", "The ground state's moments on uranium are the spins alone, without the orbital moments that spin–orbit coupling brings. The real moments on uranium, and their order, may be quite different, or they may vanish.", "In our tests on UO₂, CeO₂ and CeF₃, the gap in r²SCAN+U was about 1 to 3 eV too narrow (against the measured gaps in Chen and Kaltsoyannis, J. Phys. Chem. C 126, 11426, 2022; Lukens et al., Chemical Science, 2023; and Itoh et al., Journal of Luminescence, 2009).", "With spin–orbit coupling a gap in r²SCAN+U is usually too narrow, so it needn't be nearer the real one than the gap without.", "r²SCAN+U can choose the wrong magnetic order, or give one to a crystal that really has none."], "caution": "Some of these results are doubtful; see the notes after them.", "values": {"electron_mass_mₑ": "over 50", "electron_masses_by_direction_mₑ": {"along c": "over 50", "along b": "over 50", "normal to the bc plane": "over 50"}, "electron_density_of_states_mass_mₑ": 22, "effective_density_of_conduction_states_at_300_K_per_cm3": 2.7e+21, "conduction_bottom_at": "zone-boundary point k = (0.5, 0.5, 0)", "distance_to_the_next_conduction_band_of_its_spin_eV": 0.19, "distance_to_the_conduction_bottom_of_the_other_spin_eV": 0.58, "hole_mass_mₑ": "over 50", "hole_masses_by_direction_mₑ": {"along b": "over 50", "normal to the bc plane": "over 50", "along c": "over 50"}, "hole_density_of_states_mass_mₑ": 25, "effective_density_of_valence_states_at_300_K_per_cm3": 3.2e+21, "valence_top_at": "zone-boundary point k = (0.5, 0.5, −0.5)", "distance_to_the_next_valence_band_of_its_spin_eV": 0.08, "distance_to_the_valence_top_of_the_other_spin_eV": 2.33}, "structure": {"cell": {"a": 13.425, "b": 6.792, "c": 5.392, "beta": 93.89}, "sites": [["Cs", "4i", 0.3587, 0, 0.3412], ["U", "2a", 0, 0, 0], ["Cl", "4i", 0.1854, 0, 0.8125], ["F", "8j", 0.0477, 0.2339, 0.2467]], "relaxed_in": "r²SCAN+U (U = 1 eV on uranium)", "starting_structure": "a calculated one from the Alexandria database"}, "ground_state": {"method": "r²SCAN+U", "program": "dft", "energy_above_hull_meV_per_atom": 55, "magnetic_order": "ferromagnetic", "kind_of_order_is_decided_in_this_method": false}, "notes_on_the_results": {"notes": ["The conduction band comes within 0.02 eV of its bottom at a point near k = (0, 0.37, 0) too.", "Electrons, whose edge lies at the zone-boundary point k = (0.5, 0.5, 0): 160 mₑ along c, 1900 along b and 53000 normal to the bc plane, with a harmonic mean of 430. Their band comes within 0.02 eV of that edge at a point near k = (0, 0.37, 0), where the gap counts as direct. Their density-of-states mass, that of one band with both spins which would hold as many carriers as all their valleys do, is 22.4 mₑ. At the edge's own wavevector, the next band of its spin lies 0.20 eV higher. Among the states within 0.1 eV of the edge, that vertical distance falls to about 0.19 eV. The other spin's edge lies about 0.58 eV higher.", "The valence band comes within 0.02 eV of its top at a point near k = (0, 0.37, 0) too.", "Holes, whose edge lies at the zone-boundary point k = (0.5, 0.5, −0.5): 380 mₑ along b, 380 normal to the bc plane and 1500 along c, with a harmonic mean of 510. Their band comes within 0.02 eV of that edge at a point near k = (0, 0.37, 0), where the gap counts as direct. Their density-of-states mass, that of one band with both spins which would hold as many carriers as all their valleys do, is 25.2 mₑ. At the edge's own wavevector, the next band of its spin lies 0.11 eV lower. Among the states within 0.1 eV of the edge, that vertical distance falls to about 0.08 eV. The other spin's edge lies about 2.33 eV lower.", "HSE06 puts the valence top at zone-boundary point k = (0.5, 0.5, 0), so the holes' masses may differ from these.", "The remaining notes are on the crystal's structure and ground state.", "The magnetic order is undecided, since the lowest states are too close to rank with confidence."], "on_the_method": {"known_error": "We have no test on magnets or on bands as narrow as its electrons' and holes', whose masses depend strongly on the functional and the U, and whose real carriers often hop as small polarons."}}, "run_times": {"this_property": ["r²SCAN+U single point with band energies, 5 runs (9 atoms, 160 k-points, spin-polarised): from 10 s (bands at 1 k-point) to 61 s (bands at 320 k-points) on 16 vCPUs, summing to 3.1 min.", "BoltzTraP2, band interpolation and Boltzmann transport (9 atoms, 5 bands, 65 irreducible k-points): 3 s on 4 vCPUs (AMD EPYC).", "Together these used 50 vCPU-minutes."]}}